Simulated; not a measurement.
{"formula": "MnTiSe3", "space_group": "P2_1/m", "property": "Bader charges", "method": {"name": "r²SCAN+rVV10, with Bader's analysis of the density", "program": "our DFT code", "known_error": "In our tests on over 100 crystals, our DFT code's and VASP's mean charges of an element differed by 0.01 e in the median, and by about 0.3 e at most, in perchlorates, where our DFT code's match a calculation with all the electrons."}, "notes": ["Sites are numbered by element in the order of the structure's list, and are given only where an element's atoms differ by 0.05 e or more.", "A Bader charge is not an oxidation state: in a salt it's usually smaller, and in an alloy it also counts how the atoms share the space.", "Our own script averages the atoms' charges, and gives any maximum of the density on a bond between two like atoms of a non-metal or metalloid to those atoms.", "The remaining notes are on the crystal's structure and ground state.", "Without a U, the gap in r²SCAN+rVV10 of a compound with moments on an open d shell can be several times too narrow.", "r²SCAN+rVV10 can choose the wrong magnetic order, or give one to a crystal that really has none."], "structure": {"cell": {"a": 6.441, "b": 3.667, "c": 9.453, "beta": 102.85}, "sites": [["Mn", "2e", 0.1368, 0.25, 0.1823], ["Ti", "2e", 0.3275, 0.25, 0.8036], ["Se", "2e", 0.5278, 0.25, 0.3259], ["Se", "2e", 0.7385, 0.25, 0.0038], ["Se", "2e", 0.9754, 0.25, 0.661]], "relaxed_in": "r²SCAN+rVV10", "starting_structure": "a calculated one from the Alexandria database"}, "values": {"mean_charges_e": {"Mn": 1.17, "Ti": 1.7, "Se": -0.95}, "charges_of_unlike_sites_e": {"Se1": -0.88, "Se2": -1.15, "Se3": -0.83}, "mean_basin_volumes_Å3": {"Mn": 11.9, "Ti": 10.1, "Se": 29.0}}, "ground_state": {"method": "r²SCAN+rVV10", "program": "our DFT code", "energy_above_hull_meV_per_atom": 84, "magnetic_order": "antiferromagnetic"}, "run_times": {"this_property": ["Our DFT code, r²SCAN+rVV10 single point with Bader charges (20 atoms, 216 k-points, spin-polarised): 78 s on 16 vCPUs (AMD EPYC)."]}}